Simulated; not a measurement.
{"formula": "YMgGa3", "space_group": "I-4m2", "property": "relaxed structure and formation energy", "method": {"name": "r²SCAN", "program": "dft", "known_error": "On alloys and other crystals with few anions or none in our tests, it missed measured formation enthalpies by 0.05 eV per atom and volumes by 1.5% on average. Its competing phases and elements may have used any of our builds. Put on one zero, their energies agreed within 0.13 meV per atom in nine of ten, but about one magnetic run in fifty ended in another state."}, "notes": ["A learned potential took the relaxation's first steps, and DFT finished it. No distortion of lower symmetry was looked for, except any that an order of spins or orbitals brings, so the crystal may be unstable against one.", "The hull is built from a list of measured and predicted phases of these elements, in the same method. Most of those were relaxed by a learned potential and then loosely by DFT, which in a few left the potential's cell as it was.", "In our tests the cohesive energies of 22 transition metals missed by 0.4 eV per atom on average, and a compound carries its elements' errors in proportion.", "The states at the Fermi level are averaged over about 0.1 eV.", "A label such as Ga1 counts that element's sites, in the structure's order.", "The formation energy is relative to hcp Y (ferromagnetic in r²SCAN, unlike the real metal; the moments lower that metal by about 40 meV per Y atom), hcp Mg and α-Ga."], "structure": {"cell": {"a": 4.165, "c": 11.369}, "sites": [["Y", "2a", 0, 0, 0], ["Mg", "2c", 0, 0.5, 0.25], ["Ga", "2d", 0, 0.5, 0.75], ["Ga", "4e", 0, 0, 0.3938]], "relaxed_in": "r²SCAN", "before_relaxation": {"source": "a calculated one from the Alexandria database", "space_group": "I-4m2", "cell": {"a": 4.178, "c": 11.601}, "sites": [["Y", "2a", 0, 0, 0], ["Mg", "2c", 0, 0.5, 0.25], ["Ga", "2d", 0, 0.5, 0.75], ["Ga", "4e", 0, 0, 0.3945]]}}, "values": {"formation_energy_eV_per_atom": -0.465, "energy_above_hull_meV_per_atom": 69, "cohesive_energy_eV_per_atom": 3.33, "band_gap_eV": 0.0, "states_at_fermi_level_per_eV_per_atom": 0.48, "unenhanced_sommerfeld_coefficient_mJ_per_K2_per_mol_of_atoms": 1.13, "density_g_per_cm3": 5.43, "volume_Å3_per_atom": 19.72, "magnetic_order": "none", "dimensions_of_bonding": 3, "is_polar": false, "nearest_neighbours_Å": {"Ga–Ga": 2.42, "Mg–Ga": 2.65, "Y–Ga": 3.18}, "neighbours": {"Y": "12 Ga (8 at 3.18 and 4 at 3.52 Å) and 4 Mg at 3.52 Å", "Mg": "8 Ga (4 at 2.65 and 4 at 2.94 Å) and 4 Y at 3.52 Å [distorted cuboctahedron]", "Ga1": "4 Ga at 2.65 Å, 4 Mg at 2.94 Å and 4 Y at 3.52 Å [distorted cuboctahedron]", "Ga2": "3 Ga (1 at 2.42 and 2 at 2.65 Å), 2 Mg at 2.65 Å and 4 Y at 3.18 Å"}, "lowest_mixture_of_other_formulas": [{"formula": "YGa2", "space_group": "P6/mmm", "share_of_atoms": 0.6, "formation_energy_eV_per_atom": -0.773, "structure_is_from": "the Materials Project"}, {"formula": "MgGa", "space_group": "Cmcm", "share_of_atoms": 0.4, "formation_energy_eV_per_atom": -0.173, "structure_is_by_analogy": true}], "energy_above_that_mixture_meV_per_atom": 69}, "notes_on_the_results": {"notes": ["Another structure of this formula, one from Alexandria in space group Cmcm, lies 62 meV per atom below the crystal. That structure has a formation energy of −0.527 eV per atom and 20.6 Å³ per atom, and is listed with 10 atoms in its primitive cell. On its own mesh of k-points, that structure's gap is zero in r²SCAN.", "No lower state came from starting with parallel or opposed spins."]}, "run_times": {"relaxation_and_ground_state": ["The learned potential PET-MAD, first guess at the structure, which DFT may not use (5 atoms): 11 s on 4 vCPUs (AMD EPYC).", "r²SCAN single point, 9 runs: from 9 s (5 atoms, 400 k-points, light settings) to 34 s (10 atoms, 200 k-points, spin-polarised, light settings) on 4 vCPUs (Intel Xeon), summing to 2.6 min.", "r²SCAN single point (10 atoms, 288 k-points, spin-polarised, light settings): 22 s on 16 vCPUs (AMD EPYC).", "r²SCAN relaxation, 2 runs (5 atoms): 17 s (400 k-points, 5 steps) and 28 s (864 k-points, 4 steps) on 4 vCPUs (Intel Xeon).", "r²SCAN single point with band energies (5 atoms, 512 k-points, bands at 187 k-points): 31 s on 4 vCPUs (Intel Xeon).", "Together these used 22 vCPU-minutes."]}}